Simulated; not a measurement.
{"fragment": "SiH(CH3)3", "formula": "SiC3H10", "face": "Cu(111)", "about": "Part of a network of reactions for the thermal atomic layer deposition of Cu on itself. The slab was cut from the crystal at rev-vdW-DF2's lattice (a = 3.608 Å), and is 6.2 Å thick, with its lowest 50% of atoms held. In rev-vdW-DF2's tests of this slab with Cl, CO and an adatom, a finer k-mesh than the energies' moved an energy of adsorption by up to 0.02 eV (1.4%), a wider cell (where the site was the same) by 0.03 eV (2.2%), and more held layers by 0.04 eV (3.0%), where the percentages are of those energies' mean size.", "method": "Plane-wave PAW DFT. rev-vdW-DF2 made the structures and vibrations, from starts that learned potentials proposed, and r²SCAN+rVV10, optB88-vdW and RPBE are single points on those structures. optB88-vdW is close kin to rev-vdW-DF2, so their agreement shows little, and RPBE has no dispersion, so it binds large fragments too weakly. A star marks what is adsorbed. Each fragment is alone in its cell on a clean face, where a film that grows is crowded and rough. Energies are electronic, with no zero-point energy unless they say so. The slab is Cu64, with its lowest 32 atoms held, in a cell of 0.90 nm² by 25 Å, with a dipole correction. Its k-mesh is 2×2 shifted for structures and 4×4 shifted for energies, which are extrapolated from a Gaussian smearing of 0.2 eV. Each energy had a search for lower electronic states. rev-vdW-DF2's also tested for a magnet, and the other methods have spin only where it found one. Free molecules and solids were relaxed in rev-vdW-DF2 too, in cells and meshes of their own, and each method has one cutoff for them and the slab. Atoms count as bonded within 1.22 times the sum of their covalent radii plus 0.1 Å, and hollows of different stacking aren't told apart. Wavenumbers are with the slab held still, so by the reduced mass the stretch of a bond to one of its atoms is too low, by up to about half where that atom is much the lighter.", "search": "The learned potential PET-MAD relaxed 112 starts, which were made by bringing the free molecule down onto the face, so a form that lies behind a barrier isn't among them. It then tried 64 changes to the lowest. Another learned potential relaxed 144 more starts. DFT relaxed 5 of the proposed structures.", "known_errors": ["Against 9 binding energies of H, O and small molecules on Ru, Rh and Ir, derived from measurements, the mean absolute error was 0.33 eV (29% of the mean size) in rev-vdW-DF2, 0.49 (43%) in r²SCAN+rVV10, 0.33 (29%) in optB88-vdW and 0.29 (25%) in RPBE. In rev-vdW-DF2, all of them were too strong. RPBE's error is mostly that of NH₃ and two alkanes, which it binds too weakly or not at all. In rev-vdW-DF2, 7 differences between them of over 0.2 eV (0.61 on average) were 25% off, and 100% had the right sign. So rev-vdW-DF2 missed our pass mark (0.2 eV and 25%, with differences under 50% off and 85% right in sign). Trends between faces are barely tested. No measured case had a halogen, a precursor or a large ligand, or was on Mo or a compound.", "A random 75 early fragments were searched again, about three times as hard and from another seed. In rev-vdW-DF2 that found a state over 0.1 eV lower (3% of a mean formation energy) in 6 of them, by at most 0.8 eV. The larger ones among them had had about 50 to 65 starts on PET-MAD, where later ones have 112."], "adsorption_energy_eV": {"reaction": "SiH(CH3)3(g) → SiH(CH3)3*", "rev-vdW-DF2": -0.54, "r²SCAN+rVV10": -0.7, "optB88-vdW": -0.63, "RPBE": 0.19, "range": "0.89 eV, 173% of their mean size (0.16 eV without RPBE)", "signs": "differ, but only by RPBE's"}, "formation_energy_eV": {"reaction": "3 CH4(g) + SiH4(g) → SiH(CH3)3* + 3 H2(g)", "rev-vdW-DF2": 0.14, "r²SCAN+rVV10": 0.04, "optB88-vdW": 0.05, "RPBE": 1.18, "range": "1.14 eV, 323% of their mean size (0.10 eV without RPBE)", "signs": "agree"}, "desorption": {"about": "Whole, by detailed balance with an ideal gas, assuming that every collision sticks with no barrier, on 15 sites a nm². It may react sooner. The adsorbate's atoms vibrate harmonically on a rigid slab, with imaginary modes and those under 50 cm⁻¹ raised to that, which understates the entropy of what is loosely bound.", "°C": [200, 300, 400], "rev-vdW-DF2_zero_point_change_on_adsorbing_eV": -0.01, "free_energy_of_adsorption_at_10_Pa_eV": {"rev-vdW-DF2": [0.57, 0.79, 1.01], "r²SCAN+rVV10": [0.41, 0.64, 0.85], "optB88-vdW": [0.48, 0.7, 0.92]}, "log10_rate_constant_per_s": {"rev-vdW-DF2": [10.0, 10.9, 11.4], "r²SCAN+rVV10": [8.4, 9.5, 10.3], "optB88-vdW": [9.1, 10.1, 10.8], "range": [1.6, 1.4, 1.1]}, "unbound_at_this_structure_or_too_weakly_bound_for_a_rate_in": ["RPBE"]}, "in_rev-vdW-DF2": {"bonded": "H to 1 Cu", "bonds_to_the_slab_Å": {"H6–Cu(s)": [1.73]}, "own_bonds_Å": {"C1–Si5": 1.87, "Si5–H6": 1.55, "Si5–C7": 1.87, "Si5–C11": 1.87}, "bader_charge_e": 0.05, "bader_charges_e": {"C1": -0.72, "Si5": 2.72, "C7": -0.73, "C11": -0.73}, "work_function_eV": {"clean": 5.02, "with_it": 4.12}, "d_band_centre_of_the_bonded_atoms_when_clean_eV": -2.44, "largest_move_of_a_slab_atom_Å": 0.05, "wavenumbers_cm-1": "17 27 34 55 60 93 150 164 166 199 201 244 525 581 609 668 699 705 782 802 837 845 847 1237 1237 1247 1392 1394 1397 1405 1407 1415 1920 2929 2929 2940 3002 3004 3008 3010 3012 3017", "structure_Å": "C1 0.00 0.00 4.11; H2 0.03 0.10 5.21; H3 -0.98 -0.42 3.83; H4 0.77 -0.73 3.82; Si5 0.29 1.65 3.27; H6 0.21 1.31 1.77; C7 2.00 2.34 3.60; H8 2.13 2.54 4.67; H9 2.15 3.28 3.05; H10 2.78 1.63 3.28; C11 -1.07 2.89 3.62; H12 -1.10 3.14 4.70; H13 -2.06 2.49 3.33; H14 -0.91 3.82 3.06; Cu(s) 0.27 1.54 0.05"}, "run_times": ["a search for a fragment's poses with the learned potential PET-MAD (78 atoms): 465 s on 16 vCPUs (AMD EPYC).", "relaxations with a learned potential, and not DFT (78 atoms): 20 s on one shared H100.", "rev-vdW-DF2 relaxation of a slab, 6 runs (64 to 78 atoms): 33 to 490 s each on 16 vCPUs (AMD EPYC, Intel Xeon).", "rev-vdW-DF2 single point on a slab, with a search for lower electronic states, 3 runs (64 to 78 atoms): 22 to 366 s each on 16 vCPUs (AMD EPYC).", "r²SCAN+rVV10 single point on a slab, with a search for lower electronic states, 2 runs (64 to 78 atoms): 210 to 272 s each on 16 vCPUs (AMD EPYC, Intel Xeon).", "optB88-vdW single point on a slab, with a search for lower electronic states, 2 runs (64 to 78 atoms): 73 to 137 s each on 16 vCPUs (Intel Xeon).", "RPBE single point on a slab, with a search for lower electronic states, 2 runs (64 to 78 atoms): 46 to 50 s each on 16 vCPUs (AMD EPYC).", "rev-vdW-DF2 force constants of an adsorbate by finite differences in the DFT code, 3 runs (78 atoms): 400 to 816 s each on 16 vCPUs (AMD EPYC, Intel Xeon)."]}